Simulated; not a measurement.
{"formula": "C14H14B2CuN2O8S4", "space_group": "P-1", "property": "Bader charges", "method": {"name": "r²SCAN+rVV10, with Bader's analysis of the density", "program": "our DFT code", "known_error": "In our tests on over 100 crystals, our DFT code's and VASP's mean charges of an element differed by 0.01 e in the median, and by about 0.3 e at most, in perchlorates, where our DFT code's match a calculation with all the electrons."}, "notes": ["Sites are numbered by element in the order of the structure's list, and are given only where an element's atoms differ by 0.05 e or more.", "A Bader charge is not an oxidation state: in a salt it's usually smaller, and in an alloy it also counts how the atoms share the space.", "Our own script averages the atoms' charges, and gives any maximum of the density on a bond between two like atoms of a non-metal or metalloid to those atoms.", "The remaining notes are on the crystal's structure and ground state.", "Without a U, the gap in r²SCAN+rVV10 of a compound with moments on an open d shell can be several times too narrow.", "r²SCAN+rVV10 can choose the wrong magnetic order, or give one to a crystal that really has none."], "caution": "The crystal's structure or ground state is in some doubt; see the notes after the results.", "values": {"mean_charges_e": {"N": -1.37, "H": 0.33, "Cu": 0.73, "B": 2.32, "C": 0.28, "O": -1.32, "S": -0.18}, "charges_of_unlike_sites_e": {"H1": 0.16, "H2": 0.6, "H3": 0.55, "H4": 0.16, "H5": 0.64, "H6": 0.12, "H7": 0.11, "C1": -0.52, "C2": 0.47, "C3": 0.47, "C4": -0.03, "C5": 0.01, "C6": 0.77, "C7": 0.82, "O1": -1.42, "O2": -1.46, "O3": -1.19, "O4": -1.21}, "mean_basin_volumes_Å3": {"N": 13.0, "H": 4.2, "Cu": 11.8, "B": 2.0, "C": 9.6, "O": 18.1, "S": 25.0}}, "structure": {"cell": {"a": 3.738, "b": 9.873, "c": 13.408, "alpha": 100.13, "beta": 95.85, "gamma": 95.56}, "sites": [["N", "2i", 0.0398, 0.416, 0.7394], ["H", "2i", 0.1518, 0.6466, 0.1346], ["H", "2i", 0.1095, 0.8869, 0.6697], ["H", "2i", 0.1605, 0.5077, 0.786], ["H", "2i", 0.2284, 0.4741, 0.6121], ["H", "2i", 0.2738, 0.328, 0.362], ["H", "2i", 0.3712, 0.9295, 0.4226], ["H", "2i", 0.4324, 0.8775, 0.2375], ["Cu", "1a", 0, 0, 0], ["B", "2i", -0.0057, 0.2431, 0.4611], ["C", "2i", 0.068, 0.7322, 0.4229], ["C", "2i", 0.0779, 0.3921, 0.6397], ["C", "2i", 0.1386, 0.6768, 0.2157], ["C", "2i", 0.2539, 0.8302, 0.3774], ["C", "2i", 0.2903, 0.8026, 0.2738], ["C", "2i", 0.363, 0.2533, 0.1744], ["C", "2i", 0.5083, 0.2865, 0.0766], ["O", "2i", 0.1662, 0.8776, 0.5996], ["O", "2i", 0.2117, 0.3434, 0.4325], ["O", "2i", 0.2789, 0.6079, 0.9141], ["O", "2i", 0.4528, 0.3417, 0.2527], ["S", "2i", 0.0966, 0.1008, 0.1699], ["S", "2i", 0.3723, 0.1747, 0.9628]], "relaxed_in": "r²SCAN+rVV10", "starting_structure": "a measured one from the Crystallography Open Database"}, "ground_state": {"method": "r²SCAN+rVV10", "program": "our DFT code", "energy_above_hull_meV_per_atom": 224, "magnetic_order": "ferromagnetic", "kind_of_order_is_decided_in_this_method": false}, "notes_on_the_results": {"notes": ["The remaining notes are on the crystal's structure and ground state.", "Its volume ends 6% smaller than in the measured structure from which it began. The calculation leaves out thermal and zero-point expansion.", "The magnetic order is undecided, since the lowest states are too close to rank with confidence."]}, "run_times": {"this_property": ["Our DFT code, r²SCAN+rVV10 single point with Bader charges (45 atoms, 112 k-points, spin-polarised): 86 s on 16 vCPUs (AMD EPYC)."]}}